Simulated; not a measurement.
{"material": "amorphous Zr₁O₁.₇₁N₀.₁₉ on monolayer WSe₂", "family": "amorphous insulators on monolayer channels", "design": {"channel": "WSe2", "host": "Zr", "guest": null, "share": 0.4, "nitrogen": 0.1}, "what": "one periodic stack of amorphous Zr₁O₁.₇₁N₀.₁₉ and monolayer WSe₂, with two interfaces", "formula": "W12Zr41H8N8O74Se24", "method": "A stack is periodic, with one perfect trigonal prismatic sheet of 12 formula units between the two faces of a film of the insulator. The film was melted and quenched alone by the learned potential PET-MAD, with every mass set to 25 u, and four hydrogens on each face, which extra anions balance (two H₂O in an oxide). Restraints kept it within 21 Å, the anions apart, and each hydrogen on an anion near its face. That potential, with D3's dispersion, laid the sheet on the film and set the stack's height. Then r²SCAN+rVV10 relaxed its atoms for up to about eight steps at Γ, and r²SCAN at one other k-point lined up the sheet and the film's middle by the potentials at their atoms. The insulator's edges are medians over 6 cells of the glass alone, which PET-MAD quenched and r²SCAN relaxed. They are from PBE0 with 1/ε∞ of exact exchange, in one snapshot of PET-MAD's zero-point and 300 K vibrations. The sheet is cut from the 2H crystal, as r²SCAN+rVV10 relaxes that. Its edges are the free sheet's in HSE06, each moved as spin–orbit coupling moves r²SCAN's. The code is our DFT code, but for the crystal, the spin–orbit shifts and the glass's ε∞, which are VASP's.", "check_against_measurements": {"summary": "This method failed its check, against 20 barriers for holes by photoemission on MoS₂ and WS₂ of one or more layers. A change of insulator was 1.31 eV off (root mean square), where 0.5 was allowed and predicting no change gives 1.28. The values were 1.0 eV off, and the worst, one each of TiO₂ and ZnO, 2.5 eV. Three changes of channel on silica were 0.95 eV off, against 0.57. Six conduction edges by internal photoemission were from 0.4 eV too low to 1.4 eV too high. These figures are from before hydrogen was tethered to the anions in the melt. The channel's gap, which the barrier for electrons subtracts, is unchecked, as are the density, the permittivity and the bonds.", "properties": {}}, "caveats": ["The barriers rest on the dipoles of the film's faces, which the potential and the assumed amount of hydrogen set, and the standard errors leave that out. The potential feels no long-range field, and nothing keeps a film unpolarised. So a stack's barriers are for the film's middle, between faces whose own can differ by 2 eV. An insulator that is grown on a sheet may meet it quite differently, and its screening of the sheet's gap isn't included.", "A stack has a gap if r²SCAN gives it over 0.3 eV at its one k-point. The others are averaged in, and the mean is unsound if they are the majority.", "By our own rule, a cell is partly crystallised if its cations' strongest Bragg peak is over half a perfect crystal's. Glassy ones have 0.15 to 0.4 of it, and some lie between.", "The hybrid's gaps of these glasses can miss those of real films by about 2 eV either way. Silica's is 9.9 eV against a measured 8.9 (Afanas'ev and Stesmans, 2000).", "The quick quench leaves defects in some films, such as molecules of water, or silicon with under four anions."], "this_stack": {"electron_barrier_ev": 0.437, "hole_barrier_ev": 2.538, "r2scan_gap_at_one_k_point_ev": 2.248}, "mean_of_all_stacks": {"electron_barrier_ev": 0.784, "hole_barrier_ev": 2.19, "percent_with_a_gap": 100.0}, "partly_crystallised": false, "strongest_bragg_peak_of_the_cations": 0.303, "closest_pair_across_without_hydrogen": {"atoms": "Se–O", "angstrom": 2.87}, "hydrogens_on_no_anion": 0, "oxygens_with_two_or_more_hydrogens": 0, "quench_ps": 14.1, "structure_from_learned_potential": {"lattice_angstrom": [[11.424, 0.0, 0.0], [-5.712, 9.894, 0.0], [0.0, 0.0, 24.379]], "sites_fractional": [["W", 0.1642, 0.6571, 0.0623], ["Se", 0.8312, 0.3249, 0.9939], ["Se", 0.8295, 0.3235, 0.1301], ["W", 0.3307, 0.9905, 0.0612], ["Se", 0.9973, 0.6576, 0.9948], ["Se", 0.9971, 0.6576, 0.1302], ["W", 0.1628, 0.1557, 0.0615], ["Se", 0.8302, 0.8242, 0.9936], ["Se", 0.8302, 0.8243, 0.1303], ["W", 0.3319, 0.4899, 0.0628], ["Se", 0.9966, 0.1573, 0.9936], ["Se", 0.9968, 0.1562, 0.1302], ["W", 0.4978, 0.8244, 0.0616], ["Se", 0.1658, 0.4892, 0.9958], ["Se", 0.1641, 0.4899, 0.1306], ["W", 0.4974, 0.3234, 0.0617], ["Se", 0.163, 0.9896, 0.9931], ["Se", 0.1643, 0.9904, 0.1298], ["W", 0.6638, 0.658, 0.0621], ["Se", 0.3303, 0.3235, 0.9941], ["Se", 0.33, 0.3209, 0.1295], ["W", 0.8297, 0.9903, 0.0618], ["Se", 0.4967, 0.6565, 0.9937], ["Se", 0.4977, 0.6581, 0.1304], ["W", 0.6632, 0.1567, 0.0617], ["Se", 0.3298, 0.8224, 0.9932], ["Se", 0.331, 0.8246, 0.1298], ["W", 0.8301, 0.491, 0.0622], ["Se", 0.4975, 0.1577, 0.9931], ["Se", 0.4969, 0.1566, 0.1298], ["W", 0.9966, 0.8243, 0.062], ["Se", 0.6642, 0.4918, 0.9939], ["Se", 0.6631, 0.4906, 0.1301], ["W", 0.9969, 0.3228, 0.0624], ["Se", 0.664, 0.9909, 0.9932], ["Se", 0.6635, 0.9907, 0.1302], ["O", 0.2862, 0.9398, 0.6059], ["O", 0.0297, 0.882, 0.3929], ["O", 0.9869, 0.7046, 0.6763], ["O", 0.6553, 0.9301, 0.854], ["Zr", 0.2079, 0.2356, 0.8108], ["O", 0.0362, 0.4418, 0.7222], ["O", 0.2344, 0.11, 0.6827], ["O", 0.6455, 0.5995, 0.4159], ["Zr", 0.8552, 0.2614, 0.5848], ["Zr", 0.6742, 0.1812, 0.7087], ["Zr", 0.3886, 0.7753, 0.7237], ["O", 0.7976, 0.9016, 0.5775], ["Zr", 0.0352, 0.9028, 0.8272], ["Zr", 0.0798, 0.7172, 0.3884], ["N", 0.5534, 0.9053, 0.5572], ["O", 0.8632, 0.1244, 0.5343], ["O", 0.7671, 0.887, 0.3585], ["O", 0.146, 0.1672, 0.585], ["O", 0.1609, 0.3938, 0.8176], ["O", 0.0691, 0.0785, 0.8538], ["O", 0.4133, 0.5256, 0.4971], ["O", 0.471, 0.3754, 0.5598], ["O", 0.2101, 0.8869, 0.8468], ["O", 0.0085, 0.2579, 0.6381], ["O", 0.2164, 0.8817, 0.3345], ["Zr", 0.1889, 0.8926, 0.5307], ["Zr", 0.6694, 0.8977, 0.6387], ["O", 0.9928, 0.4685, 0.6114], ["O", 0.758, 0.323, 0.4117], ["O", 0.8015, 0.347, 0.7639], ["O", 0.5102, 0.1732, 0.6594], ["Zr", 0.0267, 0.0967, 0.5159], ["Zr", 0.3676, 0.5468, 0.8072], ["N", 0.3504, 0.4587, 0.3755], ["O", 0.9076, 0.7366, 0.8678], ["O", 0.4708, 0.8823, 0.651], ["Zr", 0.4957, 0.5677, 0.6784], ["O", 0.2248, 0.5227, 0.5706], ["Zr", 0.6974, 0.9136, 0.5067], ["O", 0.0194, 0.6039, 0.4586], ["Zr", 0.7876, 0.0599, 0.3866], ["Zr", 0.5931, 0.5338, 0.4974], ["O", 0.8673, 0.6421, 0.3746], ["O", 0.2413, 0.6781, 0.6561], ["Zr", 0.7013, 0.2843, 0.8368], ["Zr", 0.39, 0.3655, 0.3148], ["Zr", 0.9692, 0.3019, 0.783], ["O", 0.6539, 0.0495, 0.4499], ["Zr", 0.1544, 0.4645, 0.6562], ["O", 0.8236, 0.837, 0.7908], ["O", 0.6799, 0.4362, 0.8569], ["O", 0.7786, 0.5978, 0.7485], ["O", 0.7644, 0.3716, 0.6626], ["O", 0.3057, 0.7414, 0.3995], ["Zr", 0.0702, 0.5638, 0.5368], ["O", 0.0251, 0.534, 0.3569], ["O", 0.3015, 0.1248, 0.7921], ["Zr", 0.9115, 0.5279, 0.7146], ["N", 0.7109, 0.1014, 0.6392], ["O", 0.5255, 0.7888, 0.4544], ["O", 0.3579, 0.4297, 0.2447], ["Zr", 0.7032, 0.9238, 0.7737], ["O", 0.8755, 0.2977, 0.8556], ["O", 0.4405, 0.0792, 0.4122], ["Zr", 0.6322, 0.3788, 0.6052], ["O", 0.9767, 0.2347, 0.3937], ["O", 0.0746, 0.2006, 0.7454], ["O", 0.542, 0.2056, 0.7683], ["Zr", 0.9718, 0.4148, 0.4211], ["O", 0.5425, 0.4174, 0.6729], ["Zr", 0.1782, 0.2861, 0.4097], ["O", 0.3347, 0.5677, 0.7221], ["O", 0.5637, 0.6288, 0.8301], ["O", 0.5507, 0.086, 0.8621], ["O", 0.9338, 0.3794, 0.51], ["O", 0.5775, 0.3901, 0.323], ["O", 0.4998, 0.6655, 0.6101], ["O", 0.7358, 0.6955, 0.6443], ["Zr", 0.861, 0.7915, 0.7083], ["O", 0.0532, 0.905, 0.7452], ["Zr", 0.4155, 0.8967, 0.4512], ["O", 0.8447, 0.9675, 0.6927], ["O", 0.2894, 0.8936, 0.7338], ["N", 0.657, 0.242, 0.5548], ["Zr", 0.599, 0.2029, 0.4697], ["N", 0.2389, 0.1928, 0.3469], ["Zr", 0.7353, 0.623, 0.827], ["N", 0.338, 0.7139, 0.8096], ["Zr", 0.3631, 0.6036, 0.4258], ["O", 0.7448, 0.7418, 0.4997], ["O", 0.0329, 0.7163, 0.5625], ["O", 0.7989, 0.1264, 0.7586], ["Zr", 0.3737, 0.7347, 0.5881], ["O", 0.2714, 0.7516, 0.5209], ["N", 0.5859, 0.7721, 0.7167], ["O", 0.0221, 0.6219, 0.7833], ["Zr", 0.5129, 0.0518, 0.5935], ["O", 0.5817, 0.3702, 0.4567], ["O", 0.1529, 0.2938, 0.4979], ["Zr", 0.8635, 0.7585, 0.5743], ["O", 0.3461, 0.3862, 0.8665], ["Zr", 0.29, 0.3731, 0.5596], ["O", 0.7383, 0.5469, 0.5576], ["O", 0.169, 0.4754, 0.4404], ["O", 0.5386, 0.9753, 0.7561], ["O", 0.301, 0.4087, 0.6433], ["O", 0.214, 0.8784, 0.4496], ["O", 0.1749, 0.1196, 0.4524], ["Zr", 0.6984, 0.4631, 0.3845], ["O", 0.0251, 0.9168, 0.5265], ["Zr", 0.3932, 0.0084, 0.8015], ["N", 0.6892, 0.0829, 0.3209], ["Zr", 0.236, 0.0397, 0.3914], ["O", 0.38, 0.382, 0.7577], ["O", 0.0028, 0.9131, 0.639], ["Zr", 0.0517, 0.1135, 0.666], ["O", 0.8695, 0.982, 0.4524], ["Zr", 0.1581, 0.6858, 0.839], ["Zr", 0.1645, 0.8943, 0.6744], ["Zr", 0.8304, 0.7977, 0.4096], ["O", 0.4227, 0.0362, 0.5151], ["Zr", 0.4128, 0.2445, 0.7178], ["O", 0.0788, 0.549, 0.8964], ["H", 0.2961, 0.8785, 0.3243], ["H", 0.2935, 0.4439, 0.225], ["H", 0.6586, 0.152, 0.3178], ["H", 0.6624, 0.0259, 0.2863], ["H", 0.6088, 0.8473, 0.8746], ["H", 0.4328, 0.3947, 0.8745], ["H", 0.0076, 0.4555, 0.8916], ["H", 0.5898, 0.0229, 0.8652]]}, "structure_after_r2scan": {"lattice_angstrom": [[11.424, 0.0, 0.0], [-5.712, 9.894, 0.0], [0.0, 0.0, 24.379]], "sites_fractional": [["W", 0.1377, 0.6268, 0.0648], ["Se", 0.8051, 0.2951, 0.9964], ["Se", 0.8043, 0.294, 0.1334], ["W", 0.3047, 0.9607, 0.0642], ["Se", 0.9711, 0.6274, 0.9966], ["Se", 0.9717, 0.6278, 0.1336], ["W", 0.1374, 0.1266, 0.0644], ["Se", 0.8046, 0.7943, 0.9961], ["Se", 0.8051, 0.7947, 0.1333], ["W", 0.306, 0.4601, 0.0656], ["Se", 0.9711, 0.1278, 0.9959], ["Se", 0.9716, 0.1268, 0.1334], ["W", 0.4713, 0.7942, 0.0644], ["Se", 0.1396, 0.4591, 0.9977], ["Se", 0.1384, 0.4604, 0.1337], ["W", 0.4715, 0.2938, 0.0649], ["Se", 0.1372, 0.96, 0.9957], ["Se", 0.1384, 0.9607, 0.1329], ["W", 0.6382, 0.6282, 0.065], ["Se", 0.3049, 0.2936, 0.9964], ["Se", 0.304, 0.2913, 0.1331], ["W", 0.805, 0.9612, 0.0646], ["Se", 0.4711, 0.6267, 0.9962], ["Se", 0.4723, 0.629, 0.1334], ["W", 0.6379, 0.1278, 0.0646], ["Se", 0.3036, 0.7929, 0.9957], ["Se", 0.3049, 0.7944, 0.1329], ["W", 0.8049, 0.4615, 0.0651], ["Se", 0.4715, 0.128, 0.996], ["Se", 0.4711, 0.1268, 0.1332], ["W", 0.9711, 0.7939, 0.0648], ["Se", 0.6381, 0.4614, 0.9966], ["Se", 0.6377, 0.4612, 0.1336], ["W", 0.9714, 0.2933, 0.0652], ["Se", 0.6382, 0.9612, 0.9961], ["Se", 0.6378, 0.9609, 0.133], ["O", 0.2914, 0.9486, 0.6051], ["O", 0.0378, 0.8879, 0.3917], ["O", 0.9937, 0.7126, 0.6759], ["O", 0.6657, 0.9424, 0.8531], ["Zr", 0.2162, 0.2452, 0.8112], ["O", 0.0434, 0.4518, 0.7212], ["O", 0.2397, 0.1177, 0.6814], ["O", 0.6523, 0.6079, 0.4148], ["Zr", 0.8627, 0.2692, 0.5842], ["Zr", 0.6813, 0.1917, 0.708], ["Zr", 0.3951, 0.7833, 0.7224], ["O", 0.7965, 0.9032, 0.577], ["Zr", 0.0442, 0.9132, 0.8265], ["Zr", 0.0874, 0.7246, 0.3878], ["N", 0.5542, 0.9126, 0.5535], ["O", 0.8725, 0.1311, 0.535], ["O", 0.7775, 0.8953, 0.3572], ["O", 0.1507, 0.177, 0.584], ["O", 0.1689, 0.4042, 0.8156], ["O", 0.0761, 0.0881, 0.853], ["O", 0.4225, 0.5358, 0.4962], ["O", 0.4792, 0.3847, 0.5589], ["O", 0.2182, 0.8962, 0.8451], ["O", 0.015, 0.2662, 0.6385], ["O", 0.2246, 0.8868, 0.3338], ["Zr", 0.1964, 0.9011, 0.5293], ["Zr", 0.6755, 0.9066, 0.6383], ["O", 0.9996, 0.4751, 0.6102], ["O", 0.7655, 0.3329, 0.4108], ["O", 0.8083, 0.3559, 0.7636], ["O", 0.5156, 0.1815, 0.6586], ["Zr", 0.0357, 0.1056, 0.5136], ["Zr", 0.375, 0.5561, 0.8069], ["N", 0.3594, 0.4647, 0.3738], ["O", 0.9173, 0.7476, 0.867], ["O", 0.4771, 0.8893, 0.6487], ["Zr", 0.505, 0.5766, 0.6774], ["O", 0.2314, 0.5291, 0.5698], ["Zr", 0.7038, 0.9213, 0.5058], ["O", 0.0288, 0.61, 0.4578], ["Zr", 0.7942, 0.0656, 0.3847], ["Zr", 0.6013, 0.5421, 0.4961], ["O", 0.874, 0.6481, 0.3756], ["O", 0.2478, 0.6858, 0.6547], ["Zr", 0.7099, 0.2933, 0.8371], ["Zr", 0.3945, 0.3729, 0.3112], ["Zr", 0.9772, 0.3119, 0.7823], ["O", 0.6623, 0.0584, 0.4491], ["Zr", 0.1621, 0.4727, 0.656], ["O", 0.829, 0.8447, 0.7899], ["O", 0.6909, 0.4468, 0.8565], ["O", 0.7856, 0.6062, 0.7485], ["O", 0.772, 0.3791, 0.6617], ["O", 0.314, 0.7492, 0.4001], ["Zr", 0.0766, 0.5711, 0.5362], ["O", 0.0332, 0.5418, 0.3563], ["O", 0.3073, 0.1325, 0.791], ["Zr", 0.9171, 0.5364, 0.7149], ["N", 0.7149, 0.1081, 0.6384], ["O", 0.5368, 0.7972, 0.452], ["O", 0.3507, 0.4387, 0.2442], ["Zr", 0.7106, 0.934, 0.7727], ["O", 0.8853, 0.3082, 0.8547], ["O", 0.449, 0.0853, 0.4115], ["Zr", 0.6391, 0.387, 0.6043], ["O", 0.9817, 0.2406, 0.3931], ["O", 0.0819, 0.2088, 0.7453], ["O", 0.5486, 0.2131, 0.7676], ["Zr", 0.9789, 0.4215, 0.4198], ["O", 0.5493, 0.4247, 0.6725], ["Zr", 0.1859, 0.2934, 0.4076], ["O", 0.3431, 0.5768, 0.7211], ["O", 0.5705, 0.6364, 0.8293], ["O", 0.5584, 0.0944, 0.8612], ["O", 0.9422, 0.3857, 0.5091], ["O", 0.5829, 0.3996, 0.3207], ["O", 0.5061, 0.6721, 0.6091], ["O", 0.7417, 0.7004, 0.6442], ["Zr", 0.8669, 0.7992, 0.7081], ["O", 0.059, 0.9129, 0.7442], ["Zr", 0.4244, 0.9031, 0.4523], ["O", 0.8504, 0.9763, 0.6923], ["O", 0.2978, 0.9037, 0.7322], ["N", 0.6631, 0.2495, 0.554], ["Zr", 0.6056, 0.2105, 0.468], ["N", 0.2476, 0.2006, 0.3455], ["Zr", 0.7437, 0.6328, 0.8272], ["N", 0.3451, 0.7247, 0.808], ["Zr", 0.3722, 0.6104, 0.4238], ["O", 0.7549, 0.7489, 0.4986], ["O", 0.0386, 0.7238, 0.561], ["O", 0.8054, 0.1364, 0.7577], ["Zr", 0.3807, 0.7412, 0.5867], ["O", 0.2764, 0.7581, 0.5202], ["N", 0.5933, 0.781, 0.7154], ["O", 0.0279, 0.6292, 0.7836], ["Zr", 0.5169, 0.0594, 0.5927], ["O", 0.5869, 0.3771, 0.4551], ["O", 0.1659, 0.3018, 0.4958], ["Zr", 0.8708, 0.7659, 0.5736], ["O", 0.3502, 0.3973, 0.8671], ["Zr", 0.2984, 0.382, 0.5587], ["O", 0.7464, 0.5549, 0.5567], ["O", 0.1776, 0.479, 0.4374], ["O", 0.5459, 0.9821, 0.7549], ["O", 0.3074, 0.4152, 0.6429], ["O", 0.2221, 0.8869, 0.4488], ["O", 0.1802, 0.1247, 0.4497], ["Zr", 0.7025, 0.4697, 0.3825], ["O", 0.0321, 0.9258, 0.526], ["Zr", 0.401, 0.0163, 0.8009], ["N", 0.697, 0.0924, 0.3196], ["Zr", 0.245, 0.0465, 0.3897], ["O", 0.3869, 0.3897, 0.7574], ["O", 0.0067, 0.9202, 0.6383], ["Zr", 0.0576, 0.1214, 0.6658], ["O", 0.8747, 0.9884, 0.4519], ["Zr", 0.1651, 0.6944, 0.8392], ["Zr", 0.1701, 0.9017, 0.6739], ["Zr", 0.838, 0.8042, 0.409], ["O", 0.4275, 0.046, 0.5144], ["Zr", 0.418, 0.2518, 0.717], ["O", 0.0924, 0.5604, 0.8975], ["H", 0.3043, 0.8835, 0.3234], ["H", 0.2821, 0.4551, 0.2296], ["H", 0.6659, 0.1612, 0.3163], ["H", 0.6696, 0.0352, 0.2851], ["H", 0.6314, 0.8647, 0.8769], ["H", 0.4353, 0.4062, 0.8785], ["H", 0.0232, 0.4662, 0.8925], ["H", 0.599, 0.0322, 0.8648]]}, "definitions": "The barrier for holes is the channel's valence edge less the insulator's, and that for electrons is the insulator's conduction edge less the channel's. By our own rule, the glass's valence edge passes over one filled level for every 20 anions, which in oxides usually puts it 0.2 to 0.7 eV under the highest, and with nitrogen can put it further. Its conduction edge passes over up to as many empty levels that are spread over fewer than ten atoms.", "run_times": ["r²SCAN and HSE06 on the channel in our DFT code, 2 runs (3 to 12 atoms): 24 to 45 s each on 16 vCPUs (AMD EPYC, Intel Xeon).", "melt, quench and vibrations of the glass with PET-MAD, 6 runs (99 atoms): 1,173 to 2,043 s each on 4 vCPUs (AMD EPYC, Intel Xeon).", "r²SCAN relaxation of the glass in our DFT code, 6 runs (99 atoms): 108 to 392 s each on 16 vCPUs (AMD EPYC).", "levels of the glass in our DFT code, once with HSE06 and twice with dielectric-dependent PBE0, 6 runs (99 atoms): 217 to 528 s each on 16 vCPUs (AMD EPYC, Intel Xeon).", "melt and quench of the film with PET-MAD, 16 runs (131 atoms): 1,052 to 2,752 s each on 4 vCPUs (AMD EPYC, Intel Xeon).", "relaxation of the sheet on the film with PET-MAD and D3, 16 runs (167 atoms): 321 to 885 s each on 4 vCPUs (AMD EPYC, Intel Xeon).", "r²SCAN+rVV10 relaxation of the stack in our DFT code, 16 runs (167 atoms): 103 to 234 s each on 16 vCPUs (AMD EPYC, Intel Xeon)."]}